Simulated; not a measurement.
{"formula": "Ta4CTe8", "space_group": "Pbam", "property": "relaxed structure and formation energy", "method": {"name": "r²SCAN+rVV10", "program": "dft"}, "notes": ["A learned potential took the relaxation's first steps, and DFT finished it. No distortion of lower symmetry was looked for, except any that an order of spins or orbitals brings, so the crystal may be unstable against one.", "The values with spin–orbit coupling rest on a further run, with no atom moved. All the others leave it out.", "The hull is built from a list of measured and predicted phases of these elements, in the same method. Most of those were relaxed by a learned potential and then loosely by DFT, which in a few left the potential's cell as it was.", "In our tests the cohesive energies of 22 transition metals missed by 0.4 eV per atom on average, and a compound carries its elements' errors in proportion.", "The states at the Fermi level are averaged over about 0.1 eV.", "A label such as Ta1 counts that element's sites, in the structure's order.", "The formation energy is relative to bcc Ta, graphite and trigonal Te.", "Our list of phases has no other structure of this formula, so none was compared."], "values": {"formation_energy_eV_per_atom": -0.447, "energy_above_hull_meV_per_atom": 0, "cohesive_energy_eV_per_atom": 5.15, "band_gap_eV": 0.0, "states_at_fermi_level_per_eV_per_atom": 0.33, "unenhanced_sommerfeld_coefficient_mJ_per_K2_per_mol_of_atoms": 0.78, "density_g_per_cm3": 8.67, "volume_Å3_per_atom": 25.87, "magnetic_order": "none", "formation_energy_with_spin_orbit_eV_per_atom": -0.444, "band_gap_with_spin_orbit_eV": 0.0, "states_at_fermi_level_with_spin_orbit_per_eV_per_atom": 0.32, "dimensions_of_bonding": 3, "is_polar": false, "nearest_neighbours_Å": {"Ta–C": 2.14, "Ta–Te": 2.73, "Te–Te": 2.8}, "neighbours": {"Ta1": "1 C at 2.14 Å, 5 Te (2 at 2.77, 2 at 2.80 and 1 at 2.99 Å) and 6 Ta (2 at 3.11, 2 at 3.17 and 2 at 3.58 Å) [TaCTe₅ octahedron, angles 76 to 103°]", "Ta2": "2 C at 2.30 Å (102° apart), 4 Te (1 at 2.73, 1 at 2.81 and 2 at 2.88 Å) and 5 Ta (1 at 2.90, 2 at 3.11 and 2 at 3.17 Å) [TaC₂Te₄ octahedron, angles 76 to 102°]", "C": "6 Ta (2 at 2.14 and 4 at 2.30 Å)", "Te1": "1 Te at 2.80 Å and 1 Ta at 2.99 Å (Te–Te–Ta 104°)", "Te2": "1 Te at 2.80 Å and 2 Ta at 2.88 Å", "Te3": "3 Ta (1 at 2.73 and 2 at 2.77 Å)", "Te4": "3 Ta (2 at 2.80 and 1 at 2.81 Å)"}, "lowest_mixture_of_other_formulas": [{"formula": "TaTe4", "space_group": "P4/ncc", "share_of_atoms": 0.385, "formation_energy_eV_per_atom": -0.297, "structure_is_from": "the Materials Project"}, {"formula": "Ta2CTe2", "space_group": "P-3m1", "share_of_atoms": 0.385, "formation_energy_eV_per_atom": -0.558, "structure_is_by_analogy": true}, {"formula": "TaTe2", "space_group": "C2/m", "share_of_atoms": 0.231, "formation_energy_eV_per_atom": -0.428, "structure_is_from": "the Materials Project"}], "energy_above_that_mixture_meV_per_atom": -19}, "structure": {"cell": {"a": 11.18, "b": 16.824, "c": 3.576}, "sites": [["Ta", "4g", 0.1574, 0.0723, 0], ["Ta", "4h", 0.0772, 0.9308, 0.5], ["C", "2a", 0, 0, 0], ["Te", "4g", 0.1216, 0.6721, 0], ["Te", "4g", 0.2081, 0.8285, 0], ["Te", "4h", 0.087, 0.189, 0.5], ["Te", "4h", 0.1904, 0.494, 0.5]], "relaxed_in": "r²SCAN+rVV10", "before_relaxation": {"source": "a guess, made by putting other elements into another crystal's structure, and relaxing or resizing it with learned potentials", "space_group": "Pbam", "cell": {"a": 11.669, "b": 17.023, "c": 3.525}, "sites": [["Ta", "4g", 0.146, 0.0785, 0], ["Ta", "4h", 0.0767, 0.9341, 0.5], ["C", "2a", 0, 0, 0], ["Te", "4g", 0.1456, 0.6791, 0], ["Te", "4g", 0.2184, 0.8354, 0], ["Te", "4h", 0.0706, 0.1935, 0.5], ["Te", "4h", 0.2018, 0.5034, 0.5]]}}, "notes_on_the_results": {"notes": ["Through its 1 C and 5 Te, Ta1 shares edges with 6 Ta, and a corner with 1 Ta (Ta–C–Ta 180°). Through its 2 C and 4 Te, Ta2 shares edges with 7 Ta, and corners with 2 Ta (Ta–C–Ta 180°).", "No lower state came from starting with parallel spins."], "on_the_method": {"known_error": "On compounds with a large volume per atom in our tests, it missed measured formation enthalpies by 0.06 eV per atom and volumes by 1.7% on average. Its competing phases and elements may have used any of our builds. Put on one zero, their energies agreed within 0.13 meV per atom in nine of ten, but about one magnetic run in fifty ended in another state."}}, "run_times": {"relaxation_and_ground_state": ["The learned potential PET-MAD, first guess at the structure, which DFT may not use (26 atoms): 14 s on 4 vCPUs (AMD EPYC).", "r²SCAN+rVV10 single point, 5 runs (26 atoms): from 16 s (60 k-points, light settings) to 37 s (60 k-points, spin-polarised, light settings) on 16 vCPUs (Intel Xeon), summing to 2.2 min.", "r²SCAN+rVV10 relaxation (26 atoms, 72 k-points, 9 steps): 2.4 min on 16 vCPUs (Intel Xeon).", "r²SCAN+rVV10 single point with band energies (26 atoms, 72 k-points, bands at 97 k-points): 2.0 min on 16 vCPUs (Intel Xeon).", "r²SCAN+rVV10 single point with density of states (26 atoms, 32 k-points, 256-point k-mesh for the density of states): 48 s on 16 vCPUs (Intel Xeon).", "r²SCAN+rVV10+SOC single point with density of states (26 atoms, 32 k-points, 256-point k-mesh for the density of states): 3.2 min on 16 vCPUs (Intel Xeon).", "Together these used 2.9 vCPU-hours."]}}